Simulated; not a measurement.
{"formula": "Mg8PdCu2", "space_group": "C2/m", "property": "orbital make-up of the electronic states", "method": {"name": "r²SCAN, with Löwdin's projections of the states", "program": "our DFT code", "known_error": "In our tests on 61 crystals, our DFT code and VASP agreed within 0.05 eV on a centre and 1 point on a share nine times in ten, but another choice of orbitals often changes a share by 10 to 60% of itself, and typically moves a centre by 0.1 eV, or by 0.3 for an early metal's d and 0.7 for a metal's p."}, "notes": ["Our DFT code projects the states on free atoms' orbitals, made orthogonal by Löwdin's method, and our own script averages over energy, so counts and shares are approximate.", "A shell's centre is the mean energy of the middle 80% of its filled states, over all its element's atoms, and its marks are the means around their 10% and 90% points. Its count includes its share of the bonds, so a formally empty shell has one too.", "Energies are from the Fermi level, and states are counted down to −12 eV. A shell may have gaps between its marks, so its centre is a mean and needn't be a level. Weight in a distant band can pull a mark far out, and the centre too.", "Densities of states are of both spins, and are converged to about 5%, except beside narrow peaks and in dips. Those at the Fermi level are averaged over about 0.1 eV, so beside a steep edge they take in its tail."], "caution": "Some of these results are doubtful; see the notes after them.", "structure": {"cell": {"a": 15.043, "b": 4.517, "c": 6.494, "beta": 112.42}, "sites": [["Mg", "4i", 0.1027, 0, 0.4466], ["Mg", "4i", 0.1683, 0, 0.9385], ["Mg", "4i", 0.3138, 0, 0.7315], ["Mg", "4i", 0.4749, 0, 0.225], ["Pd", "2a", 0, 0, 0], ["Cu", "4i", 0.3174, 0, 0.3233]], "relaxed_in": "r²SCAN", "starting_structure": "a calculated one from the Alexandria database"}, "values": {"filled_shells": {"Pd 4d": {"electrons_per_atom": 9.7, "centre_eV": -3.28, "lower_mark_eV": -3.9, "upper_mark_eV": -2.5}, "Cu 3d": {"electrons_per_atom": 9.9, "centre_eV": -3.19, "lower_mark_eV": -3.6, "upper_mark_eV": -2.8}}, "states_at_the_fermi_level_per_eV_per_atom": 0.33, "mean_states_per_eV_per_atom_in_ranges_from_the_fermi_level": {"−1.5 to 0 eV": 0.36, "−0.3 to 0 eV": 0.35, "0 to 0.3 eV": 0.32, "0 to 1.5 eV": 0.3}, "shares_at_the_fermi_level_percent": {"Pd 4d": 3, "Cu 3d": 2, "the rest": 95}, "states_at_the_fermi_level_per_eV_per_atom_of_its_element": {"Pd 4d": 0.11, "Cu 3d": 0.041}}, "ground_state": {"method": "r²SCAN", "program": "our DFT code", "energy_above_hull_meV_per_atom": 56, "magnetic_order": "none"}, "notes_on_the_results": {"notes": ["Within 1.5 eV of the Fermi level the density of states, per eV and atom and averaged over about 0.1 eV, is highest (0.37) at −0.80 eV. Within 1.5 eV of the Fermi level it is lowest (0.28) at +1.35 eV.", "The rest of the states lies in shells that aren't named, such as most elements' outer s, or in no orbital, as between the atoms. At the Fermi level it is so large that the named shells are a poor description. Most metals' empty p shells aren't projected on, so their neighbours' counts and shares take in part of that weight."]}, "run_times": {"this_property": ["Our DFT code, r²SCAN single point with density of states (11 atoms, 384 k-points, 2,475-point k-mesh for the density of states): 61 s on 16 vCPUs (AMD EPYC)."]}}